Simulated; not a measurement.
{"formula": "Mn3Co4Al", "space_group": "I4/mmm", "property": "electric field gradients and quadrupole couplings", "method": {"name": "r²SCAN", "program": "dft", "known_error": "In our tests on 74 crystals, none a known magnet or with a U, 83 quadrupole couplings lay typically 10% from the measured ones, but small ones can be far off, and in four salts with nearly degenerate d orbitals Fe's Mössbauer splittings were mostly 1.6 to 3 times too large."}, "notes": ["The gradients are for atoms at rest. Vzz is the tensor's principal value of largest size. A coupling is the size of eQVzz/h, for the isotope's tabulated quadrupole moment Q (Stone, IAEA, INDC(NDS)-0833, 2021). A site's number counts its element's sites in the structure's order.", "The gradients are those of the magnetic state, whose order, uneven filling of the orbitals or slight distortion can give a site a gradient or an asymmetry that the structure's symmetry forbids. Where it makes a site's atoms differ, the largest is given. An NQR line leaves out the hyperfine field of that order, which would split it.", "The remaining notes are on the crystal's structure and ground state.", "r²SCAN puts the magnetic metals Cr, Fe and Co too low in energy beside many of their compounds, so one that has been made can seem unstable, most of all where that element is among its competing phases.", "r²SCAN can give a metal moments that are too large, or that the real one lacks, and can choose the wrong order.", "r²SCAN's large moments on Mn made several metals' volumes over 5% too large in our tests."], "caution": "Some of these results are doubtful; see the notes after them.", "values": {"sites": {"Mn1": {"Vzz_1e21_V_per_m2": -0.93, "asymmetry": 0.0, "isotope": "55Mn", "quadrupole_coupling_size_MHz": 7.4, "highest_NQR_line_MHz": 2.22}, "Mn2": {"Vzz_1e21_V_per_m2": 0.29, "asymmetry": 0.0, "isotope": "55Mn", "quadrupole_coupling_size_MHz": 2.29, "highest_NQR_line_MHz": 0.686}, "Co": {"Vzz_1e21_V_per_m2": 0.8, "asymmetry": 0.97, "isotope": "59Co", "quadrupole_coupling_size_MHz": 8.07, "highest_NQR_line_MHz": 1.56}, "Al": {"Vzz_1e21_V_per_m2": 0.01}}}, "structure": {"cell": {"a": 4, "c": 11.385}, "sites": [["Mn", "2a", 0, 0, 0], ["Mn", "4e", 0, 0, 0.2507], ["Co", "8g", 0, 0.5, 0.1279], ["Al", "2b", 0, 0, 0.5]], "relaxed_in": "r²SCAN", "starting_structure": "a calculated one from the Alexandria database"}, "ground_state": {"method": "r²SCAN", "program": "dft", "energy_above_hull_meV_per_atom": 45, "magnetic_order": "ferromagnetic"}, "notes_on_the_results": {"notes": ["By Löwdin's projections, Al's p orbital along the axis of Vzz holds 0.93 electrons, and the two across it 0.95 each on average. These counts move charge from anions to cations, so they compare only between sites with like neighbours, and to about 0.03 electron. In our tests an imbalance of under 0.2 electron followed the gradient poorly.", "At Mn1, Mn2 and Co, a coarser mesh of k-points may change the gradient by up to a quarter, or by 0.04 × 10²¹ V/m² where it is small.", "At Al the asymmetry comes out as 0.00, with Vzz along c, and 27Al's coupling and highest NQR line as 0.049 and 0.015 MHz. Only Vzz is given as a value, and it shows only that the gradient is near zero, since in a metal so small a one may be mostly the k-mesh's noise.", "Where the asymmetry is near 1, Vzz's sign and axis say little."]}, "run_times": {"this_property": ["r²SCAN single point with electric field gradients, 2 runs (8 atoms, spin-polarised): 33 s (2,048 k-points) and 50 s (4,000 k-points) on 16 vCPUs (AMD EPYC).", "r²SCAN single point (8 atoms, 864 k-points, spin-polarised): 53 s on 4 vCPUs (AMD EPYC).", "Together these used 26 vCPU-minutes."]}}